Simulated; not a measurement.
{"formula": "TiB", "space_group": "Pnma", "property": "relaxed structure and ground state", "method": {"name": "rVV10", "program": "VASP 6.6.1", "in_general": "The crystal is relaxed with density functional theory in VASP, a plane-wave PAW code, using rVV10, a nonlocal van der Waals functional, with spin. DFT starts from a learned potential's guess (PET-MAD or PET-OMat) where that lies near the starting structure, and from the starting structure too where the guess goes far. A few collinear magnetic orders are tried wherever a moment survives, and the relaxation keeps the starting symmetry unless such an order lowers it. All this is at 0 K, for perfectly ordered crystals, without zero-point energy, spin–orbit coupling or a Hubbard U. VASP gives the energies, forces and stresses, and our own optimiser moves the atoms and the cell, with the stress corrected for the finite cutoff."}, "structure": {"cell": {"a": 6.123, "b": 3.054, "c": 4.576}, "sites": [["Ti", "4c", 0.1771, 0.25, 0.1219], ["B", "4c", 0.0297, 0.25, 0.5982]], "relaxed_in": "rVV10", "starting_structure": "a measured one from the Crystallography Open Database", "before_relaxation": {"space_group": "Pnma", "cell": {"a": 6.12, "b": 3.06, "c": 4.56}, "sites": [["Ti", "4c", 0.177, 0.25, 0.123], ["B", "4c", 0.029, 0.25, 0.603]]}}, "values": {"volume_Å3_per_atom": 10.7, "density_g_per_cm3": 4.56, "formation_energy_eV_per_atom": -0.783, "band_gap_eV": 0.0, "magnetic_order": "none"}, "measured": ["Measured at an unlisted temperature: a = 6.120 Å, b = 3.060 Å and c = 4.560 Å (Wyckoff, Crystal Structures, volume 1, 1963; COD 9008946). The relaxed volume is 0.2% larger. In the measured cell, the relaxed fractional coordinates put every atom within 0.03 Å of its measured place."], "notes_on_the_results": {"notes": ["Relaxed TiB: space group Pnma, 8 atoms in the primitive cell, 10.70 Å³ per atom, 4.56 g/cm³", "Neighbours: Ti has 7 B (5 at 2.36, 1 at 2.38 and 1 at 2.56 Å) and 10 Ti at 2.88 to 3.28 Å. B has 2 B at 1.81 Å (115° apart) and 7 Ti (5 at 2.36, 1 at 2.38 and 1 at 2.56 Å).", "Formation energy: −0.783 eV per atom, from hcp Ti (space group P6_3/mmc) and α-rhombohedral B (space group R-3m).", "Magnetism: no moments. No lower state came from starting with parallel spins.", "Band gap (rVV10): none, so it is a metal. The density of states at the Fermi level, averaged over about 0.1 eV, is 0.50 per eV per atom."]}, "run_times": {"this_calculation": ["VASP, rVV10 single point, 4 runs (8 atoms): from 31 s (280 k-points, light settings) to 78 s (280 k-points, spin-polarised, light settings) on 16 vCPUs, summing to 3.5 min.", "The learned potential PET-OMat, finite-difference Hessian to precondition DFT's relaxation (8 atoms): 8 s on 4 vCPUs (Intel Xeon).", "VASP, rVV10 relaxation (8 atoms, 240 k-points, 4 steps): 3.2 min on 16 vCPUs (Intel Xeon).", "VASP, rVV10 single point with band energies (8 atoms, 500 k-points, bands at 212 k-points): 2.2 min on 16 vCPUs (AMD EPYC).", "Together these used 2.4 vCPU-hours."]}}